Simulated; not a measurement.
{"film": "Rh", "face": "Rh(111)", "precursor": "Rh(CH2CHCH2)3", "co_reactants": ["O2", "NH3"], "about": "A calculated cycle of thermal atomic layer deposition (ALD), in growth on one face of the film itself, so it says nothing of nucleation on another material. Its values are calculated, and use a measurement only where they say so. The precursor and the process may never have been tried, and volatility wasn't calculated. * marks an adsorbed species, (g) a gas and (s) a solid. Formulas show which atoms are joined, and no multiple bonds.", "caveat": "In rev-vdW-DF2's tests of this slab with Cl, CO and an adatom, a finer k-mesh than the energies' moved an energy of adsorption by up to 0.01 eV (0.6%), a wider cell (where the site was the same) by 0.04 eV (2.1%), and more held layers by 0.06 eV (3.0%), where the percentages are of those energies' mean size. The clean slab has no moment in rev-vdW-DF2, but r²SCAN+rVV10 has a magnetic state that is 3 meV an atom lower, which isn't used.", "series": ["Thermal ALD on Rh(111) with O2 and then NH3, in which the metal's precursor changes", "Thermal ALD on Rh(111) from Rh(CH2CHCH2)3, in which the co-reactant changes", "Thermal ALD from Rh(CH2CHCH2)3 and O2 and then NH3, in which the film or its face changes"], "conditions": "Rh(CH2CHCH2)3 at 10 Pa for 2 s, then O2 at 100 Pa for 10 s, then NH3 at 100 Pa for 10 s, each followed by 5 s in vacuum.", "method": {"slab": "The slab was cut from the crystal at rev-vdW-DF2's lattice (a = 3.811 Å), and is 6.6 Å thick, with its lowest 50% of atoms held.", "dft": "Plane-wave PAW DFT in our DFT code. Each adsorbed fragment and each step was calculated alone on a slab about 11 to 14 Å wide. Learned potentials proposed poses and paths, and rev-vdW-DF2 gave the structures and the adsorbates' harmonic vibrations. r²SCAN+rVV10, optB88-vdW and RPBE are single points on those. optB88-vdW is close kin to rev-vdW-DF2, so their agreement shows little. RPBE has no dispersion, and can leave a molecule unbound on those structures, which acts as a false barrier to its landing, so its kinetics means little for bulky precursors.", "network": "The steps were listed by rule: the loss of each ligand, the scissions of small fragments, chosen transfers of H and of ligands, and the ways to volatile products. A step outside that list may be faster. A metal complex or silane that any of our cycles doses is taken only in the pose in which it lands, even where a step makes it on the face. Some have a form that is lower by 0.2 to about 2 eV, so such a step can be far too slow. A larger ligand breaks down only by the one or two routes that a rough search with the learned potential PET-MAD found easiest, and takes H in one order. That choice matters: for one Ru precursor, adding other cycles' carbon fragments cut the growth 7 to 600 times, and the precursor's own deposition thousands of times.", "rates": "Harmonic transition-state theory, on the adsorbates' own modes less a saddle's lowest, with those under 50 cm⁻¹ raised to that, and ideal gases with their full entropy. There's no tunnelling, and equivalent paths count once. Diffusion and a molecule's landing in its adsorbed state are assumed to have no barrier. An atom joins or leaves a solid, with no barrier, as a bare adatom. On a flat face a lone one usually lies well above the solid, so the last ligand may leave more easily at a real step or island. A metal atom can also do so with one of the face's O, as at a kink, and in a further run with one halogen. Either can give etching, which may or may not be real. Where DFT's layers of a compound film's own elements, or of Al or Zn, gather into islands, atoms also pass straight between those and the solids, which can speed etching as well as growth, though a step's values are a lone adatom's. Other atoms first have to leave theirs.", "simulation": "Our own mean-field rate equations, with 15 sites a nm² and nothing fitted to measurements, ran from the clean face for up to 100 cycles. Residues can go on building up for thousands, so even a growth that isn't marked as still changing may later fall, or stop. By-products never return, one with a metal, Si or B but no C or H leaves no faster than its vapour pressure in that functional allows (where it isn't also a reactant, and the calculated solids and 100 Pa of O2 can make it up; RPBE's is often many powers of ten above the others', and can give false etching), and the face keeps its structure. In a cycle, residues stay on top and block the face, and a solid that their chemical potentials favour is only noted. The precursor was also run by itself, on the steps that all its cycles on this face share, and once more with its metal's carbides, nitrides, oxides and phosphides free to grow and one atomic layer of the film within reach. Any carbon of its own can also become graphite, with no barrier, in a third such run, and in no other. In those three its own O, and its N except on a nitride, are crowded as its other fragments are. No other solid has a surface of its own, so the model can miss the growth of an oxide that ends a real window. The cycles ended sooner only where they repeated exactly, or were very slow to integrate. Any others are marked as still changing if their deposit varied by over 5% plus 0.005 atoms a nm² in the last 30, unless they swing. A swing's mean can depend on the time steps. Bare foreign adatoms that are under 1e-20 a site name no solid, unless the face also holds islands of them, or bare carbon chains.", "crowding": "A fragment's binding weakens as in DFT's layers of it, or of one with the same two or more atoms other than H, and steeply beyond the densest, which a small cell can make too sharp for a large ligand. Any other, and NH3, is raised by the layer's spreading pressure times its van der Waals footprint, and if it's volatile by at most its binding. Any attraction in DFT's layers is left out, unless single atoms gather into islands. A gas with a calculated vapour pressure counts as volatile above 1e-4 Pa, a sharp switch that can itself start or stop the growth. Only this cycle's own layers lend their curves, so another cycle on this face may crowd the same fragment differently. A molecule that may lie on top of the layer takes almost no room, so one that evaporates slowly can pile up past a layer. A metal complex's saddle is raised as its reactants are, and any other by the mean of its two sides. There are no hydrogen bonds between unlike species, so NH3 and H2O are hindered too much. In 5678 of our rev-vdW-DF2 calculations of a fragment or a saddle in a layer of another, made after this rule was chosen, the mean rise was 0.52 eV, and 0.80 eV by this rule, whose mean error was 0.50 eV (77% of the rises' mean size). 40% of those layers were of O, CO, Cl or F, and 75% on pure metals. A full layer can jam, since a step's products need their whole size in it, which can give a false lack of growth. Growth can be very sensitive to those sizes: making one residue 7% smaller cut one cycle's a hundredfold, and giving fragments that differ only in H their own sizes, in place of one, moved some onsets by over 200 K, in several functionals alike. The model also assumes that H crowds only H, that bare metal atoms crowd only each other, that a co-reactant's own O, N, halogen, Si, B, Al or Zn species crowd only each other (but for O beside a halide or oxide precursor), and that all the rest crowd each other. In DFT's layers those groups do crowd each other. The assumption stands in for a real layer's defects and for reactions on top of it, so the groups' amounts can add up to more than a real face holds. One further run has a single group. Where a layer was calculated in two cells, and its lone fragment binds more strongly in the wider one than in the narrower, that gain is left out, as is any smaller repulsion."}, "checks_against_measurements": ["This model missed our pass mark against published processes (70% of each outcome right, and temperatures within 50 K, better than guessing their median and 75% in order). So did an earlier version, whose cases guided its changes. It ran at its own doses, on flat faces, and is fitted to no case, but wasn't built blind to any. Growth counted, self-limited or not, at any temperature that the paper tried, unless one foreign solid stayed favoured. The figures are rev-vdW-DF2's. Its new cases are too few for a pass. Of 6 processes that grew the metal, it grew it in 3, but all of those are just old cases with one more dose. In 6 that grew an oxide or a nitride, it grew no metal, but nothing else either. For 7 precursors, its temperatures of decomposition were a mean 219 K from the published ones (42% of the absolute temperature; +162 K with its sign), or 120 K (23%; +40 K) if their carbon can become graphite, against 85 K for guessing their median. Many of the published ones are only upper bounds, and one is disputed. On the old cases, which are no test of the changes, it grew the metal in 19 of the 24 that did (RPBE in 4, and rev-vdW-DF2 in 2 if every adsorbate crowds every other), and wrongly in 3 of the 11 that didn't. It was off by 78 K (16%; +58 K) in 18 lowest reported temperatures of growth, against 47 K for guessing, and by 267 K (50%; +255 K) in 8 of decomposition, or 126 K (24%; +37 K) with graphite, against 86 K. Temperatures outside 50 to 650 °C count as those ends, and without graphite 9 of the 15 precursors didn't decompose below 650 °C. Most of the processes that grew the metal burn the ligands of Ru, Rh or Ir, and none confirms the model's growth from a chloride, or of a silicide or an aluminide.", "Against the tabulated enthalpies of 26 whole reactions of 12 precursors (halides, carbonyls and RuO₄), for each molecule of precursor, the mean absolute error was 1.57 eV (47% of the mean size) in rev-vdW-DF2, 1.59 (47%) in r²SCAN+rVV10, 1.94 (57%) in optB88-vdW and 1.76 (52%) in RPBE. Every one was too far uphill in every method, so the methods' spread doesn't show this error. VASP repeated three of them in all but RPBE, and was a further 0.05 to 0.36 eV uphill (2% to 13% of the error). In rev-vdW-DF2, 93 differences between them of over 0.3 eV (5.1 on average) were 15% off, and 95% had the right sign. So rev-vdW-DF2 missed our pass mark (0.5 eV and 15%). For 3 that burn two precursors' ligands, the mean absolute error was 5.53 eV (8.9% of the mean size) in rev-vdW-DF2, 4.46 (7.1%) in r²SCAN+rVV10, 5.67 (9.1%) in optB88-vdW and 4.88 (7.8%) in RPBE. So rev-vdW-DF2 missed our pass mark (the same).", "Against 15 barriers of small molecules on Ru, Rh, Ir and NiAl, derived from measurements (three are those of functionals that match molecular beams, one of them RPBE), the mean absolute error was 0.41 eV (46% of the mean size) in rev-vdW-DF2, 0.50 (55%) in r²SCAN+rVV10, 0.35 (39%) in optB88-vdW and 0.16 (18%) in RPBE. On average rev-vdW-DF2 put the 7 from the gas 0.56 eV (77%) too low, the 5 splittings on the surface 0.29 eV (31%) too low and the 3 recombinations 0.28 eV (22%) too high. In rev-vdW-DF2, 29 differences between them of over 0.2 eV (0.87 on average) were 58% off, and 86% had the right sign. So rev-vdW-DF2 missed our pass mark (0.2 eV and 25%, with differences under 50% off and 85% right in sign). RPBE met it. Trends between faces are barely tested. No measured case had a halogen, a precursor or a large ligand, or was on Mo or a silicide.", "Against 9 binding energies of H, O and small molecules on Ru, Rh and Ir, derived from measurements, the mean absolute error was 0.33 eV (29% of the mean size) in rev-vdW-DF2, 0.49 (43%) in r²SCAN+rVV10, 0.33 (29%) in optB88-vdW and 0.29 (25%) in RPBE. In rev-vdW-DF2, all of them were too strong. RPBE's error is mostly that of NH₃ and two alkanes, which it binds too weakly or not at all. In rev-vdW-DF2, 7 differences between them of over 0.2 eV (0.61 on average) were 25% off, and 100% had the right sign. So rev-vdW-DF2 missed our pass mark (0.2 eV and 25%, with differences under 50% off and 85% right in sign). Trends between faces are barely tested. No measured case had a halogen, a precursor or a large ligand, or was on Mo or a compound."], "this_network": {"fragments": 72, "steps": {"with a saddle": 141, "with an estimated top": 3, "left out for want of a value": 1}, "layers": 17, "left_out": ["CH2* + O* → CH* + OH*"]}, "how_steps_are_given": "Each functional's list is the reaction energy and the barrier (electronic, in eV), and log10 of the rate constant per second at 200, 300 and 400 °C. All are for the bare face, and count from reactants that lie apart, so crowding changes them. A rate is the constant times each reactant's coverage, and a landing's is for one site at its dose's pressure. The bonds and the prefactor are rev-vdW-DF2's, and the prefactor goes with the electronic barrier at 300 °C. The lists of fastest steps rank only scissions, chosen transfers and desorption, and not additions or most other reverse steps, which may be faster.", "cycle": {"simulation": "rev-vdW-DF2's at 300 °C", "outcome": "self-limited growth", "its last cycle's balance for each Rh atom, to two figures, without traces but with side reactions, which an endless supply of gas can make huge": "Rh(CH2CHCH2)3(g) + 11 O2(g) → Rh(s) + 8.2 CO2(g) + 0.69 CO(g) + 2.5 H2(g) + 4.9 H2O(g)", "route": "One closed route along that cycle's net flows, for one unit of Rh. Others run beside it, so its net reaction needn't be the balance. On balance this route takes up no NH3.", "net": {"reaction": "Rh(CH2CHCH2)3(g) + 51/4 O2(g) → Rh(s) + 9 CO2(g) + 15/2 H2O(g)", "electronic energy, and free energy at 200, 300 and 400 °C with each gas at 1 bar, in eV": {"rev-vdW-DF2": [-54.43, -55.64, -55.97, -56.3], "r²SCAN+rVV10": [-53.91, -55.12, -55.45, -55.78], "optB88-vdW": [-54.33, -55.54, -55.87, -56.2], "RPBE": [-53.53, -54.73, -55.06, -55.39]}, "agreement": "The functionals agree on the sign at 300 °C, where they differ by up to 0.91 eV, or 2% of its mean size.", "by_other_methods": {"about": "Enthalpy at 298 K, partly from measurement. The gases and the solid's free atoms are in each method, in Gaussians, with rev-vdW-DF2's vibrations. The atoms condense by their elements' measured enthalpies of sublimation (CRC Handbook, 2000), and a compound forms from its elements in rev-vdW-DF2. It has no spin–orbit coupling, whose lowering of a heavy atom would put deposition further downhill. No rate or simulation uses it. Against the tabulated enthalpies of 12 reductions of gaseous halides and oxides by H₂, the mean absolute error was 0.46 eV (20% of the mean size) in ωB97M-V, 0.55 (23%) in ωB97M(2) and 0.35 (15%) in CCSD(T). So ωB97M-V missed our pass mark (0.5 eV and 15%). On the 26 reactions by which the slabs' methods were checked, the mean absolute error was 0.72 eV (21% of the mean size) in ωB97M-V, 0.85 (25%) in ωB97M(2) and 0.32 (9.4%) in CCSD(T). On the 3 that burn ligands, the mean absolute error was 1.68 eV (2.7% of the mean size) in ωB97M-V, 1.68 (2.7%) in ωB97M(2) and 0.32 (2.1%) in CCSD(T) (on the 1 that gave a value). No scored case had Rh or Ir.", "enthalpy_at_25_°C_eV": {"CCSD(T)": -57.81, "ωB97M-V": -57.28, "ωB97M(2)": -56.8}}}, "doses": [{"dose": "Rh(CH2CHCH2)3", "sum": "Rh(CH2CHCH2)3(g) + 6 O* → Rh(s) + 3 CCHC* + 6 H2O(g)", "steps": [{"step": "Rh(CH2CHCH2)3(g) → Rh(CH2CHCH2)3*", "rev-vdW-DF2": [-2.86, 0.0, 3.7, 3.7, 3.7], "r²SCAN+rVV10": [-3.39, 0.0, 3.7, 3.7, 3.7], "optB88-vdW": [-2.84, 0.0, 3.7, 3.7, 3.7], "RPBE": [-0.22, 0.0, 0.7, 0.2, -0.1]}, {"step": "Rh(CH2CHCH2)3* → Rh(CH2CHCH2)2* + CH2CHCH2*", "rev-vdW-DF2": [-0.93, 0.0, 13.0, 13.1, 13.1], "r²SCAN+rVV10": [-1.04, 0.0, 13.0, 13.1, 13.1], "optB88-vdW": [-0.96, 0.02, 13.0, 13.1, 13.1], "RPBE": [-1.23, 0.0, 13.0, 13.1, 13.1], "bonds_at_the_saddle": "Rh–C 2.63 Å", "log10_prefactor": 13.1}, {"step": "Rh(CH2CHCH2)2* → Rh(CH2CHCH2)(CH2CHCH)* + H*", "rev-vdW-DF2": [-0.5, 0.34, 9.9, 10.4, 10.7], "r²SCAN+rVV10": [-0.62, 0.27, 10.7, 11.0, 11.3], "optB88-vdW": [-0.41, 0.45, 8.8, 9.4, 9.9], "RPBE": [-0.34, 0.49, 8.4, 9.1, 9.6], "bonds_at_the_saddle": "C–H 1.39 Å", "log10_prefactor": 13.4}, {"step": "Rh(CH2CHCH2)(CH2CHCH)* → Rh(CH2CHCH2)* + CH2CHCH*", "rev-vdW-DF2": [0.38, 0.4, 9.1, 9.8, 10.4], "r²SCAN+rVV10": [0.45, 0.46, 8.5, 9.4, 10.0], "optB88-vdW": [0.4, 0.43, 8.8, 9.6, 10.2], "RPBE": [0.1, 0.2, 11.3, 11.6, 11.9], "bonds_at_the_saddle": "Rh–C 3.12 Å", "log10_prefactor": 13.4}, {"step": "Rh(CH2CHCH2)* → Rh* + CH2CHCH2*", "rev-vdW-DF2": [0.16, 0.38, 8.5, 9.1, 9.5], "r²SCAN+rVV10": [0.1, 0.34, 9.0, 9.5, 9.8], "optB88-vdW": [0.17, 0.41, 8.1, 8.8, 9.2], "RPBE": [0.56, 0.82, 3.8, 5.2, 6.2], "bonds_at_the_saddle": "Rh–C 2.18 Å", "log10_prefactor": 12.4}, {"step": "CH2CHCH2* → CH2CHCH* + H*", "times": "2", "rev-vdW-DF2": [0.06, 0.53, 8.2, 9.0, 9.5], "r²SCAN+rVV10": [0.0, 0.5, 8.6, 9.3, 9.8], "optB88-vdW": [0.17, 0.66, 6.9, 7.9, 8.6], "RPBE": [0.19, 0.68, 6.7, 7.7, 8.4], "bonds_at_the_saddle": "C–H 1.60 Å", "log10_prefactor": 13.7}, {"step": "CH2CHCH* → CH2CHC* + H*", "times": "3", "rev-vdW-DF2": [-0.22, 0.32, 10.7, 11.1, 11.4], "r²SCAN+rVV10": [-0.28, 0.3, 10.9, 11.3, 11.5], "optB88-vdW": [-0.15, 0.4, 9.9, 10.4, 10.8], "RPBE": [-0.17, 0.38, 10.1, 10.6, 11.0], "bonds_at_the_saddle": "C–H 1.57 Å", "log10_prefactor": 13.9}, {"step": "CH2CHC* → CHCHC* + H*", "times": "3", "rev-vdW-DF2": [0.02, 0.55, 8.4, 9.2, 9.8], "r²SCAN+rVV10": [-0.09, 0.49, 9.1, 9.8, 10.3], "optB88-vdW": [0.13, 0.66, 7.2, 8.2, 9.0], "RPBE": [0.15, 0.68, 7.0, 8.1, 8.9], "bonds_at_the_saddle": "C–H 1.58 Å", "log10_prefactor": 14.1}, {"step": "CHCHC* → CCHC* + H*", "times": "3", "rev-vdW-DF2": [0.23, 0.75, 6.4, 7.6, 8.4], "r²SCAN+rVV10": [0.19, 0.75, 6.4, 7.6, 8.4], "optB88-vdW": [0.32, 0.84, 5.5, 6.8, 7.8], "RPBE": [0.29, 0.81, 5.8, 7.1, 8.0], "bonds_at_the_saddle": "C–H 1.63 Å", "log10_prefactor": 14.2}, {"step": "Rh* → Rh(s)", "reaction_energy_eV": {"rev-vdW-DF2": -1.55, "r²SCAN+rVV10": -1.62, "optB88-vdW": -1.47, "RPBE": -1.36}}, {"step": "H* + O* → OH*", "times": "12", "rev-vdW-DF2": [0.29, 1.29, 0.6, 2.9, 4.5], "r²SCAN+rVV10": [0.29, 1.4, -0.6, 1.9, 3.7], "optB88-vdW": [0.25, 1.3, 0.4, 2.8, 4.4], "RPBE": [0.3, 1.27, 0.8, 3.1, 4.7], "bonds_at_the_saddle": "O–H 1.36 Å", "log10_prefactor": 14.2}, {"step": "2 OH* → H2O* + O*", "times": "6", "rev-vdW-DF2": [-0.26, 0.11, 12.1, 12.2, 12.2], "r²SCAN+rVV10": [-0.11, 0.26, 10.5, 10.9, 11.1], "optB88-vdW": [-0.26, 0.11, 12.1, 12.2, 12.2], "RPBE": [-0.53, 0.0, 13.0, 13.1, 13.1], "bonds_at_the_saddle": "O–H 1.32 Å, H–O 1.14 Å", "log10_prefactor": 13.2}, {"step": "H2O* → H2O(g)", "times": "6", "rev-vdW-DF2": [0.5, 0.5, 10.1, 10.8, 11.3], "r²SCAN+rVV10": [0.64, 0.64, 8.6, 9.6, 10.2], "optB88-vdW": [0.51, 0.51, 10.0, 10.7, 11.2], "RPBE": [0.08, 0.08, 13.0, 13.1, 13.1], "log10_prefactor": 15.2}]}, {"dose": "O2", "sum": "3 CCHC* + 51/4 O2(g) → 9 CO2(g) + 3/2 H2O(g) + 6 O*", "steps": [{"step": "CCHC* → CHC* + C*", "times": "3", "rev-vdW-DF2": [-0.02, 1.13, 2.1, 4.2, 5.6], "r²SCAN+rVV10": [-0.18, 1.13, 2.2, 4.2, 5.6], "optB88-vdW": [0.04, 1.13, 2.2, 4.2, 5.6], "RPBE": [0.07, 1.18, 1.6, 3.7, 5.2], "bonds_at_the_saddle": "C–C 2.15 Å", "log10_prefactor": 14.1}, {"step": "O2(g) → O2*", "times": "51/4", "rev-vdW-DF2": [-1.7, 0.0, 5.2, 5.1, 5.1], "r²SCAN+rVV10": [-1.71, 0.0, 5.2, 5.1, 5.1], "optB88-vdW": [-1.73, 0.0, 5.2, 5.1, 5.1], "RPBE": [-0.92, 0.0, 5.2, 5.1, 5.1]}, {"step": "O2* → 2 O*", "times": "51/4", "rev-vdW-DF2": [-2.72, 0.09, 12.3, 12.4, 12.5], "r²SCAN+rVV10": [-2.93, 0.15, 11.6, 11.9, 12.0], "optB88-vdW": [-2.72, 0.08, 12.4, 12.5, 12.6], "RPBE": [-2.58, 0.11, 12.0, 12.2, 12.3], "bonds_at_the_saddle": "O–O 1.65 Å", "log10_prefactor": 13.2}, {"step": "CHC* + O* → CHCO*", "times": "3", "rev-vdW-DF2": [-0.22, 1.61, -4.2, -1.2, 0.9], "r²SCAN+rVV10": [-0.03, 1.78, -6.0, -2.7, -0.3], "optB88-vdW": [-0.32, 1.57, -3.7, -0.8, 1.3], "RPBE": [-0.56, 1.57, -3.8, -0.9, 1.2], "bonds_at_the_saddle": "C–O 1.90 Å", "log10_prefactor": 13.0}, {"step": "CHCO* → CO* + CH*", "times": "3", "rev-vdW-DF2": [-1.19, 0.24, 11.0, 11.4, 11.7], "r²SCAN+rVV10": [-1.33, 0.2, 11.4, 11.8, 12.0], "optB88-vdW": [-1.13, 0.32, 10.1, 10.7, 11.0], "RPBE": [-1.11, 0.31, 10.2, 10.8, 11.1], "bonds_at_the_saddle": "C–C 1.59 Å", "log10_prefactor": 13.5}, {"step": "CH* + O* → HCO*", "times": "3", "rev-vdW-DF2": [0.4, 1.68, -4.6, -1.5, 0.7], "r²SCAN+rVV10": [0.52, 1.84, -6.3, -2.9, -0.4], "optB88-vdW": [0.36, 1.69, -4.6, -1.5, 0.7], "RPBE": [0.28, 1.66, -4.4, -1.3, 0.9], "bonds_at_the_saddle": "C–O 1.81 Å", "log10_prefactor": 13.3}, {"step": "HCO* → CO* + H*", "times": "3", "rev-vdW-DF2": [-1.08, 0.34, 10.3, 10.8, 11.2], "r²SCAN+rVV10": [-1.15, 0.31, 10.7, 11.2, 11.5], "optB88-vdW": [-1.01, 0.39, 9.8, 10.4, 10.9], "RPBE": [-1.15, 0.35, 10.2, 10.8, 11.2], "bonds_at_the_saddle": "C–H 1.19 Å", "log10_prefactor": 13.9}, {"step": "C* + O* → CO*", "times": "3", "rev-vdW-DF2": [-0.96, 1.84, -6.1, -2.7, -0.3], "r²SCAN+rVV10": [-0.79, 2.03, -8.2, -4.4, -1.8], "optB88-vdW": [-1.0, 1.84, -6.1, -2.7, -0.3], "RPBE": [-1.24, 1.8, -5.7, -2.4, 0.0], "bonds_at_the_saddle": "C–O 1.86 Å", "log10_prefactor": 13.5}, {"step": "CO* + O* → CO2*", "times": "9", "rev-vdW-DF2": [0.95, 1.43, -2.1, 0.6, 2.5], "r²SCAN+rVV10": [1.12, 1.54, -3.2, -0.3, 1.7], "optB88-vdW": [0.86, 1.39, -1.6, 1.0, 2.9], "RPBE": [0.38, 1.36, -1.2, 1.3, 3.1], "bonds_at_the_saddle": "O–C 1.78 Å", "log10_prefactor": 13.2}, {"step": "CO2* → CO2(g)", "times": "9", "rev-vdW-DF2": [0.17, 0.17, 12.3, 12.4, 12.5], "r²SCAN+rVV10": [0.27, 0.27, 11.3, 11.6, 11.8], "optB88-vdW": [0.23, 0.23, 11.7, 11.9, 12.1], "RPBE": [-0.11, 0.0, 13.0, 13.1, 13.1], "log10_prefactor": 14.0}, {"step": "H* + O* → OH*", "times": "3", "values": "as above"}, {"step": "2 OH* → H2O* + O*", "times": "3/2", "values": "as above"}, {"step": "H2O* → H2O(g)", "times": "3/2", "values": "as above"}]}]}, "competing_reactions": {"fastest_steps_of_each_reactant_and_ligand": {"Rh(CH2CHCH2)3*": [{"step": "Rh(CH2CHCH2)3* → Rh(CH2CHCH2)2* + CH2CHCH2*", "values": "as above"}, {"step": "Rh(CH2CHCH2)3* → Rh(CH2CHCH2)2(CH2CHCH)* + H*", "rev-vdW-DF2": [-0.78, 0.2, 11.9, 12.2, 12.3], "r²SCAN+rVV10": [-0.87, 0.2, 11.9, 12.1, 12.3], "optB88-vdW": [-0.7, 0.23, 11.5, 11.8, 12.0], "RPBE": [-0.73, 0.22, 11.7, 12.0, 12.2], "bonds_at_the_saddle": "C–H 1.56 Å", "log10_prefactor": 13.9}, {"step": "Rh(CH2CHCH2)3* + H* → Rh(CH2CHCH2)2* + CH3CHCH2*", "note": "Its top isn't a converged saddle, but is held where a learned potential's was.", "rev-vdW-DF2": [-0.54, 0.28, 11.2, 11.8, 12.2], "r²SCAN+rVV10": [-0.57, 0.31, 10.8, 11.5, 12.0], "optB88-vdW": [-0.65, 0.24, 11.6, 12.2, 12.6], "RPBE": [-1.05, 0.05, 13.0, 13.1, 13.1], "log10_prefactor": 14.3}, {"step": "Rh(CH2CHCH2)3* → Rh(CH2CHCH2)3(g)", "rev-vdW-DF2": [2.86, 2.86, -12.1, -6.6, -2.8], "r²SCAN+rVV10": [3.39, 3.39, -17.6, -11.2, -6.8], "optB88-vdW": [2.84, 2.84, -11.9, -6.5, -2.7], "RPBE": [0.22, 0.22, 13.0, 13.1, 13.1], "log10_prefactor": 18.5}], "O2*": [{"step": "O2* → 2 O*", "values": "as above"}, {"step": "O2* → O2(g)", "rev-vdW-DF2": [1.7, 1.7, -1.0, 2.1, 4.2], "r²SCAN+rVV10": [1.71, 1.71, -1.1, 2.0, 4.1], "optB88-vdW": [1.73, 1.73, -1.3, 1.8, 3.9], "RPBE": [0.92, 0.92, 7.3, 8.9, 10.0], "log10_prefactor": 17.0}], "NH3*": [{"step": "NH3* → NH3(g)", "rev-vdW-DF2": [1.14, 1.14, 4.3, 6.2, 7.5], "r²SCAN+rVV10": [1.26, 1.26, 3.0, 5.1, 6.5], "optB88-vdW": [1.13, 1.13, 4.4, 6.2, 7.5], "RPBE": [0.59, 0.59, 10.1, 11.0, 11.6], "log10_prefactor": 16.2}, {"step": "NH3* + O* → NH2* + OH*", "rev-vdW-DF2": [0.42, 1.04, 2.2, 4.0, 5.2], "r²SCAN+rVV10": [0.34, 1.04, 2.1, 3.9, 5.2], "optB88-vdW": [0.44, 1.03, 2.2, 4.0, 5.3], "RPBE": [0.59, 1.06, 1.9, 3.7, 5.0], "bonds_at_the_saddle": "N–H 2.11 Å, H–O 0.99 Å", "log10_prefactor": 13.1}, {"step": "NH3* + NH* → 2 NH2*", "rev-vdW-DF2": [0.42, 1.15, 1.4, 3.3, 4.6], "r²SCAN+rVV10": [0.39, 1.19, 1.0, 2.9, 4.3], "optB88-vdW": [0.41, 1.15, 1.4, 3.3, 4.6], "RPBE": [0.48, 1.18, 1.1, 3.1, 4.4], "bonds_at_the_saddle": "N–H 1.21 Å, H–N 1.38 Å", "log10_prefactor": 13.4}, {"step": "NH3* → NH2* + H*", "rev-vdW-DF2": [0.13, 1.37, -0.7, 1.6, 3.2], "r²SCAN+rVV10": [0.05, 1.38, -0.8, 1.5, 3.1], "optB88-vdW": [0.19, 1.42, -1.3, 1.1, 2.7], "RPBE": [0.29, 1.52, -2.3, 0.2, 2.0], "bonds_at_the_saddle": "N–H 1.43 Å", "log10_prefactor": 13.6}], "CH2CHCH2*": [{"step": "CH2CHCH2* → CH2CHCH* + H*", "values": "as above"}, {"step": "CH2CHCH2* + O* → CH2CHCH* + OH*", "rev-vdW-DF2": [0.35, 1.48, -1.2, 1.3, 3.0], "r²SCAN+rVV10": [0.28, 1.54, -1.8, 0.8, 2.6], "optB88-vdW": [0.43, 1.61, -2.6, 0.1, 2.0], "RPBE": [0.49, 1.65, -3.0, -0.2, 1.7], "bonds_at_the_saddle": "C–H 1.45 Å, H–O 1.30 Å", "log10_prefactor": 14.3}]}, "the_precursor_alone": {"about": "One dose and purge of the precursor on the clean face at 400 °C, in rev-vdW-DF2's simulation.", "gases_given_off_less_taken_up_per_nm2": {"H2(g)": 9.4, "C2H2(g)": 1.9, "Rh(CH2CHCH2)3(g)": -1.7}, "left_on_each_nm2": {"CCHC*": 3.6, "C2*": 0.53, "C*": 0.11}, "one_of_its_routes": "Rh(CH2CHCH2)3(g) → Rh(s) + 3 CCHC* + 6 H2(g)", "steps": [{"step": "Rh(CH2CHCH2)3(g) → Rh(CH2CHCH2)3*", "values": "as above"}, {"step": "Rh(CH2CHCH2)3* → Rh(CH2CHCH2)2* + CH2CHCH2*", "values": "as above"}, {"step": "Rh(CH2CHCH2)2* → Rh(CH2CHCH2)(CH2CHCH)* + H*", "values": "as above"}, {"step": "Rh(CH2CHCH2)(CH2CHCH)* → Rh(CH2CHCH2)* + CH2CHCH*", "values": "as above"}, {"step": "Rh(CH2CHCH2)* → Rh* + CH2CHCH2*", "values": "as above"}, {"step": "CH2CHCH2* → CH2CHCH* + H*", "times": "2", "values": "as above"}, {"step": "CH2CHCH* → CH2CHC* + H*", "times": "3", "values": "as above"}, {"step": "CH2CHC* → CHCHC* + H*", "times": "3", "values": "as above"}, {"step": "CHCHC* → CCHC* + H*", "times": "3", "values": "as above"}, {"step": "2 H* → H2*, with no saddle by assumption", "times": "6", "note": "Many starts of H2* fell apart as they relaxed on the learned potential PET-MAD, so the simulation lets it split and rejoin with no saddle, beside any path that has one. DFT didn't test that.", "reaction_energy_eV": {"rev-vdW-DF2": 0.57, "r²SCAN+rVV10": 0.62, "optB88-vdW": 0.53, "RPBE": 0.53}}, {"step": "H2* → H2(g)", "times": "6", "rev-vdW-DF2": [0.47, 0.47, 9.4, 10.2, 10.7], "r²SCAN+rVV10": [0.65, 0.65, 7.4, 8.6, 9.3], "optB88-vdW": [0.39, 0.39, 10.3, 10.9, 11.3], "RPBE": [0.22, 0.22, 12.0, 12.3, 12.6], "log10_prefactor": 14.3}, {"step": "Rh* → Rh(s)", "values": "as above"}]}, "by_thermodynamics": {"about": "Each reactant's most favourable overall reaction by itself or with the film, whatever its rate, among the calculated solids and this network's gases, by rev-vdW-DF2's free energy at 300 °C.", "Rh(CH2CHCH2)3": {"reaction": "Rh(CH2CHCH2)3(g) → Rh(s) + 21/4 C(s) + 15/4 CH4(g)", "electronic energy, and free energy at 200, 300 and 400 °C with each gas at 1 bar, in eV": {"rev-vdW-DF2": [-5.27, -6.95, -7.27, -7.58], "r²SCAN+rVV10": [-5.4, -7.09, -7.41, -7.71], "optB88-vdW": [-5.31, -6.99, -7.31, -7.62], "RPBE": [-4.77, -6.46, -6.78, -7.08]}, "agreement": "The functionals agree on the sign at 300 °C, where they differ by up to 0.63 eV, or 9% of its mean size."}, "O2": {"reaction": "Rh(s) + O2(g) → RhO2(s)", "electronic energy, and free energy at 200, 300 and 400 °C with each gas at 1 bar, in eV": {"rev-vdW-DF2": [-2.83, -1.84, -1.65, -1.45], "r²SCAN+rVV10": [-3.03, -2.04, -1.85, -1.66], "optB88-vdW": [-3.05, -2.07, -1.87, -1.68], "RPBE": [-1.83, -0.85, -0.65, -0.46]}, "agreement": "The functionals agree on the sign at 300 °C, where they differ by up to 1.22 eV, or 81% of its mean size."}, "NH3": {"reaction": "NH3(g) → 3/2 H2(g) + 1/2 N2(g)", "electronic energy, and free energy at 200, 300 and 400 °C with each gas at 1 bar, in eV": {"rev-vdW-DF2": [0.84, -0.01, -0.12, -0.24], "r²SCAN+rVV10": [0.99, 0.14, 0.03, -0.09], "optB88-vdW": [0.77, -0.08, -0.19, -0.31], "RPBE": [0.8, -0.05, -0.16, -0.28]}, "agreement": "The functionals disagree on the sign at 300 °C, where they differ by up to 0.22 eV, or 176% of its mean size."}}, "decomposition_in_the_gas": {"method": "Single points in Gaussian bases in our DFT code, on PBE0-D3(BJ) structures, for the single steps that a search with the learned potential OrbMol-v2 found likeliest. Saddles have transition-state theory's rates, and bonds that break without one a ceiling, from rejoining at every collision. The rates are for 10 Pa of the vapour in 100 Pa of N2, and are forward ones alone, so less is lost where the products rejoin. Surfaces, chains and routes of several steps aren't counted, and can be far faster. Against 5 measured rates of silanes' and aluminium alkyls' eliminations at high pressure, the rates were off by a mean factor of 18.1 in ωB97M-V, 19.8 in PBE0-D3(BJ) and 86.0 in r²SCAN-D4. As free-energy barriers, in ωB97M-V, 8 differences between them of over 0.2 eV (0.68 on average) were 29% off, and 100% had the right sign. So ωB97M-V missed our pass mark (tenfold, with differences under 50% off and 85% right in sign). No transition metal's rate was checked, nor the slowing at low pressure. These rates aren't in the simulation.", "Rh(CH2CHCH2)3": {"fastest_at_400_°C": "Rh(CH2CHCH2)3 → Rh(CH2CHCH2)2 + CH2CHCH2", "doubts": ["Some of these results are doubtful; see the notes after them."], "log10 of a ceiling on the calculated channels' forward rate per second at 200, 300 and 400 °C": {"ωB97M-V": [-1.8, 1.6, 3.9], "PBE0-D3(BJ)": [-2.3, 1.6, 4.2], "r²SCAN-D4": [-3.0, 1.0, 3.7], "ωB97M(2)": [-7.4, -2.7, 0.6], "CCSD(T)": [-5.3, -1.0, 2.1]}, "notes_on_the_results": {"doubts": ["The total lacks Rh(CH2CHCH2)3 → RhH(CH2CHCH2)2 + CH2CCH2, which has no rate but may be faster.", "ωB97M-V's energy of Rh(CH2CHCH2)3 → Rh(CH2CHCH2)2 + CH2CHCH2 is 34 kJ/mol below CCSD(T)'s 261 (both electronic), so the main value is unsure.", "The energy of Rh(CH2CHCH2)3 → Rh(CH2CHCH2)2 + CH2CHCH2 by ωB97M(2) lies 51 kJ/mol outside the other functionals' 221 to 227 (all electronic). Either side may be wrong."]}}, "O2": {"fastest_at_400_°C": "O2 → 2 O", "log10 of a ceiling on the calculated channels' forward rate per second at 200, 300 and 400 °C": {"ωB97M-V": [-48.3, -38.7, -32.0], "PBE0-D3(BJ)": [-49.1, -39.4, -32.5], "r²SCAN-D4": [-51.4, -41.2, -34.1], "ωB97M(2)": [-47.9, -38.4, -31.7], "CCSD(T)": [-45.8, -36.6, -30.2]}}, "NH3": {"fastest_at_400_°C": "NH3 → NH2 + H", "log10 of a ceiling on the calculated channels' forward rate per second at 200, 300 and 400 °C": {"ωB97M-V": [-38.2, -29.6, -23.6], "PBE0-D3(BJ)": [-36.8, -28.6, -22.7], "r²SCAN-D4": [-36.3, -28.1, -22.3], "ωB97M(2)": [-38.4, -29.8, -23.8], "CCSD(T)": [-37.9, -29.4, -23.5]}}}}, "simulated_growth": {"about": "Simulated every 25 °C. Growth is the metal's atoms a nm² in the last cycle, and counts from 0.15. It's unlimited, as in chemical vapour deposition, if it's over 30 or if a dose of the precursor by itself still deposits over a quarter as much after 200 to 1,900 s of it, on the shared steps, which lack any traps or routes that this cycle's add. That deposit may then still be changing, by tenfold or more. What one reactant deposits otherwise is named at about that share, and etching is a net loss of the metal. Such rates assume an endless supply of gas. Self-limited growth needn't be saturated, since the cycle may clear the residues that stop a reactant by itself. A window is where growth is self-limited, the metal's share of the deposit is within 9 at.% of the film's, the precursor doesn't go on depositing with its residues, and no foreign solid is named. One is named only if it's favoured at the end of every dose (in unlimited growth, of the precursor's), among the elements and the incomplete set of compounds, nearly all binary, that were calculated. The face also has to hold over one atom a nm² of each of its foreign elements, even if only in whole ligands, so a solid may be favoured within a window too. Of several, the one that gains most for each of its atoms is named, though another may be more stable. Where the cycles swing, and no solid passes that test in all of them, one that passes it in over half of them is named. Wherever growth passed those tests as self-limited, up to five cycles were also run with the precursor's dose 100 times as long, and likewise with that of any co-reactant with Al or Zn. The precursor's part of a deposit is its metal, and that co-reactant's is all the rest. Unless that part was then under 4.5 atoms a nm², or under 7.5 times the usual growth, whole runs followed with the dose 10 and 100 times as long, and one that swings gives its mean. A rise from one length to the next is steep if each usual dose's length adds over 0.15 atoms a nm², and over a quarter of the usual growth. Growth doesn't count as self-limited where that part passes 45 atoms a nm² (80 for the precursor on a metal, with a co-reactant of Si or B, or with one of Al or Zn where the precursor alone deposits under 0.15) with or after a steep rise, even if it then levels off. Where the hundredfold dose gave under 45, but over 13.5 and over 22.5 times the usual growth, a dose 1,000 times as long was run too, which counts only if its own rise is steep. All those runs start from the clean face, which a longer dose can poison sooner, so a rise can be missed. The amounts are given up to 400 °C, and not for the further runs. All four functionals put every checked deposition from a halide, a carbonyl or RuO4 too far uphill, by about half of its enthalpy's mean size, so a lack of growth, or etching, may be false even where they agree.", "doubt": "As the precursor lands, a ligand already lets go of much of its hold on the metal, so its binding includes that, and its first barriers aren't those of the whole molecule. Whether a search finds such a form is partly chance, and can make similar precursors' binding differ by over 2 eV. The precursor's carbon has no sink in the model's main runs, so any that stays shuts the face, and limits the growth by assumption. A lack of deposition by the precursor alone, or a window's upper end, is therefore no sign that it's stable. In the other limit, if its carbon can also become graphite with no barrier, which may be too easy, the precursor alone first goes on depositing at 175 °C in rev-vdW-DF2. Only bare C atoms and chains become graphite, so any other fragments can jam the face, and delay that by over 100 K. RhO2 leaves as fast as its vapour pressure in the model allows at 350 to 400 °C in RPBE. That rate is an upper bound, and the pressure can be several powers of ten off, so any etching, onset or end of growth there is unsure. At 150 °C in rev-vdW-DF2; 150 °C in optB88-vdW the cycles don't settle, but swing, and their mean is given. Such swings need the model's uniform layer, and may not be real. Up to 400 °C the film is etched as RhO2 in only some functionals (400 °C in RPBE), so that may be their error. At 400 °C that gas's vapour pressure is about 1e-16 Pa in rev-vdW-DF2, 1e-21 Pa in r²SCAN+rVV10, 1e-17 Pa in optB88-vdW and 1e-4 Pa in RPBE.", "rev-vdW-DF2": {"outcomes": {"50 to 125 °C": "no growth of Rh, with solid C favoured", "150 °C": "self-limited growth, with solid C favoured", "175 to 400 °C": "self-limited growth", "425 to 650 °C": "unlimited growth, with solid C favoured"}, "°C": [100, 150, 200, 250, 300, 350, 400], "Rh in a cycle": [0, 0.68, 1.3, 1.4, 1.6, 1.9, 1.9], "Rh from the precursor alone, with no sink for its carbon": [0, 0, 0, 0, 0.0053, 0.045, 0.34], "Rh from the precursor alone, if its residues can form solids, and its carbon graphite, with no barrier": [0, 0, 1.4, 2.3, 20, 260, 140000], "atoms a nm² in a cycle with longer doses of Rh(CH2CHCH2)3": {"375 °C": {"times as long": [1, 10, 100], "Rh": [2.2, 3.8, 18]}, "400 °C": {"times as long": [1, 10, 100], "Rh": [1.9, 5.5, 41]}}, "where_the_layer_swings_from_cycle_to_cycle_so_that_the_last_ones'_mean_is_given": "150 °C", "C left in broken ligands by its first dose": [12, 12, 12, 12, 12, 12, 12], "at_125_°C_where_the_cycles_give_no_growth": {"left_on_each_nm2": {"O*": 14, "CCHC*": 4.0}, "most_limiting_step": "Rh(CH2CHCH2)* → Rh* + CH2CHCH2*, in the dose and purge of O2. Its barrier on the bare face is 0.38 eV. Made ten times faster both ways, it raises the growth a few cycles later from 4.6e-08 to 4.3e-07, the most of 41 tried that pile up no residue. Over the last 20 of 200 more cycles the mean growth is 1.1e-06 with that haste, and 1.2e-07 without. It makes a bare adatom, which real growth may not need."}}, "r²SCAN+rVV10": {"outcomes": {"50 to 150 °C": "no growth of Rh, with solid C favoured", "175 °C": "self-limited growth, with solid C favoured", "200 to 450 °C": "self-limited growth", "475 to 650 °C": "unlimited growth, with solid C favoured"}, "°C": [100, 150, 200, 250, 300, 350, 400], "Rh in a cycle": [0, 0, 1.3, 1.4, 1.5, 1.6, 2.0], "Rh from the precursor alone, with no sink for its carbon": [0, 0, 0, 0, 0, 0.01, 0.074], "Rh from the precursor alone, if its residues can form solids, and its carbon graphite, with no barrier": [0, 0, 1.4, 1.6, 7.0, 75, 140000], "C left in broken ligands by its first dose": [12, 12, 12, 12, 12, 12, 12], "at_150_°C_where_the_cycles_give_no_growth": {"left_on_each_nm2": {"O*": 14, "CCHC*": 3.9, "RhO(CH2CHCH2)*": 0.075}, "most_limiting_step": "CCHC* → CHC* + C*, in the dose and purge of NH3. Its barrier on the bare face is 1.13 eV. Made ten times faster both ways, it raises the growth a few cycles later from 3.3e-05 to 0.28, the most of 28 tried that pile up no residue. Over the last 20 of 200 more cycles the mean growth is 0.26 with that haste, and 7.9e-05 without."}}, "optB88-vdW": {"outcomes": {"50 to 125 °C": "no growth of Rh, with solid C favoured", "150 °C": "self-limited growth", "175 °C": "no growth of Rh, with solid C favoured", "200 to 300 °C": "self-limited growth", "325 to 650 °C": "unlimited growth, with solid C favoured"}, "°C": [100, 150, 200, 250, 300, 350, 400], "Rh in a cycle": [0, 0.93, 1.4, 1.6, 2.2, 4.5, 7.0], "Rh from the precursor alone, with no sink for its carbon": [0, 0, 0, 0.029, 0.4, 2.7, 5.5], "Rh from the precursor alone, if its residues can form solids, and its carbon graphite, with no barrier": [0, 0.0058, 1.4, 3.6, 43, 470, 140000], "atoms a nm² in a cycle with longer doses of Rh(CH2CHCH2)3": {"275 °C": {"times as long": [1, 10, 100], "Rh": [1.8, 2.9, 14]}, "300 °C": {"times as long": [1, 10, 100], "Rh": [2.2, 5.9, 43]}}, "where_the_layer_swings_from_cycle_to_cycle_so_that_the_last_ones'_mean_is_given": "150 °C", "C left in broken ligands by its first dose": [12, 12, 12, 12, 12, 12, 12], "at_125_°C_where_the_cycles_give_no_growth": {"left_on_each_nm2": {"O*": 14, "CCHC*": 3.9, "RhO(CH2CHCH2)*": 0.1}, "most_limiting_step": "CCHC* → CHC* + C*, in the dose and purge of NH3. Its barrier on the bare face is 1.13 eV. Made ten times faster both ways, it raises the growth a few cycles later from 3.8e-08 to 0.23, the most of 58 tried that pile up no residue. Over the last 20 of 200 more cycles the mean growth is 0.29 with that haste, and 9.1e-08 without."}}, "RPBE": {"outcomes": {"50 to 150 °C": "no growth of Rh, with solid C favoured", "175 to 200 °C": "self-limited growth, with solid C favoured", "225 to 375 °C": "self-limited growth", "400 to 650 °C": "etching"}, "°C": [100, 150, 200, 250, 300, 350, 400], "Rh in a cycle": [0, 0.036, 0.36, 0.51, 0.51, 0.52, -0.8], "Rh from the precursor alone, with no sink for its carbon": [0, 0, 0, 0, 0, 0.011, 0.046], "Rh from the precursor alone, if its residues can form solids, and its carbon graphite, with no barrier": [0, 1.1, 20, 34, 22, 16, 11], "C left in broken ligands by its first dose": [9.2, 7.8, 5.4, 4.3, 4.0, 3.9, 3.8], "at_150_°C_where_the_cycles_give_no_growth": {"left_on_each_nm2": {"O*": 8.0, "CCHC*": 2.4, "CH*": 1.0, "C*": 0.26}, "most_limiting_step": "CHC* + O* → CHCO*, in the dose and purge of O2. Its barrier on the bare face is 1.57 eV. Made ten times faster both ways, it raises the growth a few cycles later from 0.036 to 0.095, the most of 33 tried that pile up no residue. Over the last 20 of 200 more cycles the mean growth is 0.096 with that haste, and 0.036 without."}}, "rev-vdW-DF2, if every adsorbate crowds every other": {"50 to 175 °C": "no growth of Rh, with solid C favoured", "200 °C": "no growth of Rh, with solid RhO2 favoured", "225 °C": "self-limited growth, with solid C favoured", "250 °C": "self-limited growth", "275 to 375 °C": "no growth of Rh, with solid RhO2 favoured", "400 to 450 °C": "self-limited growth", "475 to 650 °C": "unlimited growth, with solid C favoured"}}, "one_simulated_cycle": {"about": "Cycle 3 of rev-vdW-DF2's simulation at 300 °C, on each nm². Only the largest amounts are given.", "doses": [{"dose": "Rh(CH2CHCH2)3", "gases_given_off_less_taken_up": {"H2O(g)": 6.1, "H2(g)": 3.9, "Rh(CH2CHCH2)3(g)": -1.6, "CO2(g)": 1.4, "CO(g)": 1.1, "C2H2(g)": 0.037, "CH2CO(g)": 0.0077}, "left_after_its_purge": {"CCHC*": 3.8, "O*": 3.5, "C*": 0.15}}, {"dose": "O2", "gases_given_off_less_taken_up": {"O2(g)": -18, "CO2(g)": 12, "H2O(g)": 1.8, "H2(g)": 0.17}, "left_after_its_purge": {"O*": 14}}, {"dose": "NH3", "gases_given_off_less_taken_up": {"O2(g)": 0.11}, "left_after_its_purge": {"O*": 13}}]}, "simulated_window_up_to_400_°C": {"rev-vdW-DF2": "175 to 400 °C", "r²SCAN+rVV10": "200 to 400 °C", "optB88-vdW": "150 and 200 to 300 °C", "RPBE": "225 to 375 °C", "agreement": "All have one, and share 225 to 300 °C.", "rev-vdW-DF2, if every adsorbate crowds every other": "250 and 400 °C", "rev-vdW-DF2, if the steps whose tops weren't found have no barrier": "175 to 400 °C", "what the precursor's own deposition leaves of each window if its carbon can also become graphite with no barrier": {"rev-vdW-DF2": "none", "r²SCAN+rVV10": "none", "optB88-vdW": "150 °C", "RPBE": "none"}, "caveat": "Within rev-vdW-DF2's window, a long dose of the precursor by itself favours solid C. It might go on decomposing on that solid, which the model can't show, so a real window may end far lower.", "solids_within_a_cycle": "At 300 °C rev-vdW-DF2 favours solid C after Rh(CH2CHCH2)3, by 1.15 eV an atom; and RhO2 after O2, by 0.40 eV an atom; and RhO2 after NH3, by 0.39 eV an atom. The model keeps such atoms on top, for another dose to remove, so a real film may be less pure, or that solid.", "self-limited growth, without the window's other conditions": {"rev-vdW-DF2": "150 to 400 °C", "r²SCAN+rVV10": "175 to 400 °C", "optB88-vdW": "150 and 200 to 300 °C", "RPBE": "175 to 375 °C"}}}